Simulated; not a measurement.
{"formula": "Ca4InGe4", "space_group": "C2/c", "property": "plasma frequency and Fermi velocity", "method": {"name": "r²SCAN", "program": "The DFT code and BoltzTraP2 26.3.1", "known_error": "In our tests on 28 metals, its plasma frequencies missed the measured ones by 13% in the median and were mostly too high, most of all in the magnets Fe and FeSn, at 1.7 and 2.6 times the measured."}, "notes": ["BoltzTraP2 interpolated the bands from 384 irreducible k-points. The sums over the Fermi surface are at 300 K, without spin–orbit coupling. The plasma frequency is Drude's, unscreened. All electrons are taken to have one mean free path λ, which isn't calculated. Correlations that make electrons heavier are left out."], "structure": {"cell": {"a": 18.486, "b": 5.81, "c": 8.32, "beta": 99.4}, "sites": [["Ca", "8f", 0.0777, 0.1417, 0.124], ["Ca", "8f", 0.1941, 0.3691, 0.7993], ["In", "4e", 0, 0.6543, 0.25], ["Ge", "8f", 0.0843, 0.3609, 0.4776], ["Ge", "8f", 0.1947, 0.1259, 0.4415]], "relaxed_in": "r²SCAN", "starting_structure": "a calculated one from the Materials Cloud three-dimensional crystals database, as copied in the data set Massive Atomic Diversity"}, "values": {"plasma_frequency_eV": 1.79, "rms_fermi_velocity_1e5_m_per_s": 3.6, "resistivity_times_mean_free_path_1e-16_ohm_m2": 58.1, "lowest_plasma_frequency_eV": 1.47, "highest_plasma_frequency_eV": 2.24, "resistivity_times_mean_free_path_along_best_axis_1e-16_ohm_m2": 41.9, "resistivity_times_mean_free_path_along_worst_axis_1e-16_ohm_m2": 76.2}, "ground_state": {"method": "r²SCAN", "program": "dft", "energy_above_hull_meV_per_atom": 5, "magnetic_order": "none"}, "notes_on_the_results": {"notes": ["The plasma frequency is 2.24 eV at 24° from c, 1.57 along b and 1.47 at 8° from [101], with a root mean square of 1.79. On their own k-mesh, these sums have 0.23 states per eV and atom at the Fermi level.", "The resistivity times λ is 41.9 × 10⁻¹⁶ Ω m² at 23° from c, 68.1 along b and 76.2 at 6° from [101], with a harmonic mean of 58.1."]}, "run_times": {"this_property": ["r²SCAN single point with band energies, 5 runs (18 atoms, 120 k-points): from 21 s (bands at 57 k-points) to 49 s (bands at 320 k-points) on 16 vCPUs (AMD EPYC), summing to 3.2 min.", "BoltzTraP2, band interpolation and Boltzmann transport, 3 runs (18 atoms, 5 bands): from 2 s (57 irreducible k-points) to 3 s (384 irreducible k-points) on 4 vCPUs (AMD EPYC), summing to 8 s.", "Together these used 52 vCPU-minutes."]}}